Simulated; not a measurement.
{"formula": "Cr2GeC", "space_group": "P6_3/mmc", "property": "phonon-limited electrical resistivity", "method": {"name": "An attempt at harmonic phonons and their coupling to each spin's electrons by linear response in PBEsol, without spin–orbit coupling", "program": "dft", "known_error": "It leaves out magnons and disorder of the spins, and in our tests it gave 0.24 to 0.79 times the measured resistivities of seven magnets that are ordered at 300 K, and Fe's current a polarisation of 21%, against 77% measured in a film (arXiv:2412.20531)."}, "notes": ["It's in PBEsol since we don't run r²SCAN's linear response on magnets.", "The remaining notes are on the crystal's structure and ground state.", "r²SCAN can give a metal moments that are too large, or that the real one lacks, and can choose the wrong order."], "values": {"resistivity_300K_microohm_cm": null}, "structure": {"cell": {"a": 3.024, "c": 12.039}, "sites": [["Cr", "4f", "1/3", "2/3", 0.585], ["Ge", "2c", "1/3", "2/3", 0.25], ["C", "2a", 0, 0, 0]], "relaxed_in": "r²SCAN", "starting_structure": "a calculated one from the Materials Project"}, "ground_state": {"method": "r²SCAN", "program": "dft", "energy_above_hull_meV_per_atom": 0, "magnetic_order": "antiferromagnetic"}, "notes_on_the_results": {"notes": ["No value is given. PBEsol loses its moments, so the response would be of another state than the ground state's. Either state may be the real one."]}, "run_times": {"this_property": ["PBEsol single point, 3 runs (8 atoms): from 4 s (128 k-points, spin-polarised) to 13 s (1,445 k-points, spin-polarised) on 4 vCPUs (AMD EPYC), summing to 23 s.", "PBEsol relaxation (8 atoms, 432 k-points, spin-polarised, 8 steps): 17 s on 4 vCPUs (AMD EPYC).", "Together these used 2.7 vCPU-minutes."]}}